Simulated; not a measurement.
{"formula": "La2FeCuN", "space_group": "P4/mmm", "property": "plasma frequency and Fermi velocity", "method": {"name": "r²SCAN", "program": "The DFT code and BoltzTraP2 26.3.1", "known_error": "In our tests on 28 metals, its plasma frequencies missed the measured ones by 13% in the median and were mostly too high, most of all in the magnets Fe and FeSn, at 1.7 and 2.6 times the measured."}, "notes": ["BoltzTraP2 interpolated the bands from 264 irreducible k-points. The sums over the Fermi surface are at 300 K, without spin–orbit coupling. The plasma frequency is Drude's, unscreened. All electrons are taken to have one mean free path λ, which isn't calculated. Correlations that make electrons heavier are left out.", "These are the figures of the magnetic order that is given, and can change much with that order.", "The remaining notes are on the crystal's structure and ground state.", "r²SCAN can give a metal moments that are too large, or that the real one lacks, and can choose the wrong order.", "r²SCAN puts the magnetic metals Cr, Fe and Co too low in energy beside many of their compounds, so this crystal's energy above the hull may be too high."], "structure": {"cell": {"a": 5.254, "c": 3.655}, "sites": [["La", "2e", 0, 0.5, 0.5], ["Fe", "1a", 0, 0, 0], ["Cu", "1c", 0.5, 0.5, 0], ["N", "1b", 0, 0, 0.5]], "relaxed_in": "r²SCAN", "starting_structure": "a calculated one from the Alexandria database"}, "values": {"plasma_frequency_eV": 3.12, "rms_fermi_velocity_1e5_m_per_s": 3.22, "resistivity_times_mean_free_path_1e-16_ohm_m2": 18.2, "lowest_plasma_frequency_eV": 3.11, "highest_plasma_frequency_eV": 3.13, "resistivity_times_mean_free_path_along_best_axis_1e-16_ohm_m2": 17.2, "resistivity_times_mean_free_path_along_worst_axis_1e-16_ohm_m2": 20.9}, "ground_state": {"method": "r²SCAN", "program": "dft", "energy_above_hull_meV_per_atom": 99, "magnetic_order": "antiferromagnetic"}, "notes_on_the_results": {"notes": ["The plasma frequency is 3.13 eV in the ab plane and 3.11 along c, with a root mean square of 3.12. On their own k-mesh, these sums have 0.73 states per eV and atom at the Fermi level.", "The resistivity times λ is 17.2 × 10⁻¹⁶ Ω m² in the ab plane and 20.9 along c, with a harmonic mean of 18.2."]}, "run_times": {"this_property": ["r²SCAN single point with band energies, 5 runs (10 atoms, 490 k-points, spin-polarised): from 17 s (bands at 50 k-points) to 38 s (bands at 320 k-points) on 16 vCPUs (AMD EPYC), summing to 2.2 min.", "BoltzTraP2, band interpolation and Boltzmann transport, 3 runs (10 atoms, 12 bands): from 4 s (50 irreducible k-points) to 7 s (264 irreducible k-points) on 4 vCPUs (AMD EPYC), summing to 15 s.", "Together these used 36 vCPU-minutes."]}}